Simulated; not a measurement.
{"formula": "Ta2CSb2", "space_group": "R-3m", "property": "one free layer's structure and bands, and the energy to peel it off the crystal", "method": {"name": "r²SCAN+rVV10", "program": "dft", "known_error": "In our tests its exfoliation energies lay within the wide scatter of measurements for three crystals and 35% under the one measurement for a fourth, and of gapless layers only graphene has been compared, whose work function it put 0.3 eV too low."}, "notes": ["The layer's values leave out spin–orbit coupling.", "The layer was relaxed with about 14 Å of vacuum between its images, keeping its symmetry, and wasn't tested for distortions or unstable vibrations. Its cell is converged to about 0.3% by its stress, with any steps made between relaxations in fixed cells.", "The space group and the ground state are the bulk crystal's, as are the sizes of the errors in the later notes, though their warnings about the method hold for the layer too."], "caution": "Some of these results are doubtful; see the notes after them.", "values": {"exfoliation_energy_meV_per_Å2": 23.6, "exfoliation_energy_meV_per_atom": 43, "exfoliation_energy_from_a_better_stacking_meV_per_Å2": 28.5, "layer_band_gap_eV": 0.0, "layer_states_at_fermi_level_per_eV_per_atom": 0.41, "layer_work_function_eV": 4.56, "layer_magnetic_order": "none", "layer_thickness_between_outermost_nuclei_Å": 6.89, "layer_strain_when_freed_percent": 0.0, "layer_spacing_in_the_crystal_Å": 10.79, "shortest_contact_between_layers_Å": 4.32}, "structure": {"free_layer": {"layer_group_in_its_standard_setting": "p-3m1", "cell": {"a": 3.238, "b": 3.238, "gamma": 120.0}, "columns": ["element", "x", "y", "height_Å"], "atoms": [["Ta", 0.6667, 0.3333, -1.146], ["Ta", 0.3333, 0.6667, 1.146], ["C", 0.0, 0.0, 0.0], ["Sb", 0.3333, 0.6667, -3.447], ["Sb", 0.6667, 0.3333, 3.447]], "relaxed_in": "r²SCAN+rVV10"}, "bulk_crystal": {"cell": {"a": 3.238, "c": 32.384}, "sites": [["Ta", "6c", 0, 0, 0.3686], ["C", "3a", 0, 0, 0], ["Sb", "6c", 0, 0, 0.2268]], "relaxed_in": "r²SCAN+rVV10", "starting_structure": "a calculated one, made by putting other elements into a structure from the Materials Project or the Crystallography Open Database and relaxing it with the learned potential PET-OMat"}}, "ground_state": {"method": "r²SCAN+rVV10", "program": "dft", "energy_above_hull_meV_per_atom": 91, "magnetic_order": "none"}, "notes_on_the_results": {"notes": ["By an estimate from runs of rigid layers, the crystal would gain 4.9 meV/Å² by sliding its layers to another stacking.", "The shortest contact between the crystal's layers is Sb–Sb, which may be partly a chemical bond, unlike those in the van der Waals crystals of our tests."]}, "run_times": {"this_property": ["r²SCAN+rVV10 single point, 9 runs (5 atoms): from 8 s (289 k-points, cell with vacuum) to 39 s (2,023 k-points) on 4 vCPUs (AMD EPYC), summing to 2.7 min.", "r²SCAN+rVV10 single point (5 atoms, 2,023 k-points): 17 s on 16 vCPUs (AMD EPYC).", "r²SCAN+rVV10 relaxation in a fixed cell, 2 runs (5 atoms, 289 k-points, cell with vacuum, 4 steps): 7 to 9 s each on 16 vCPUs (AMD EPYC).", "r²SCAN+rVV10 single point with band energies (5 atoms, 289 k-points, bands at 172 k-points, cell with vacuum): 11 s on 16 vCPUs (AMD EPYC).", "Together these used 23 vCPU-minutes."]}}